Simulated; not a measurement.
{"formula": "Cr4Si2O7Br2", "space_group": "Pc", "property": "relaxed structure and formation energy", "method": {"name": "r²SCAN+U (U = 1 eV on Cr)", "program": "dft", "known_error": "On oxides and halides with a U in our tests, it missed measured formation enthalpies by 0.03 eV per atom and volumes by 1% on average. Its competing phases and elements may have used any of our builds. Put on one zero, their energies agreed within 0.13 meV per atom in nine of ten, but about one magnetic run in fifty ended in another state."}, "notes": ["A learned potential took the relaxation's first steps, and DFT finished it. No distortion of lower symmetry was looked for, except any that an order of spins or orbitals brings, so the crystal may be unstable against one.", "The hull is built from a list of measured and predicted phases of these elements, in the same method. Most of those were relaxed by a learned potential and then loosely by DFT, which in a few left the potential's cell as it was.", "The energies of the metals with a U, and of O₂, F₂ and Cl₂, each have a shift that is fitted to measured formation enthalpies.", "A label such as Cr1 counts that element's sites, in the structure's order.", "Our list of phases has no other structure of this formula, so none was compared.", "In our tests on oxides, the gap in r²SCAN with a U missed measured ones by 0.5 eV on average, and was about as often too wide as too narrow.", "r²SCAN+U can choose the wrong magnetic order, or give one to a crystal that really has none."], "caution": "Some of these results are doubtful; see the notes after them.", "structure": {"cell": {"a": 6.471, "b": 12.863, "c": 10.512, "beta": 91.93}, "sites": [["Cr", "2a", 0, 0.038, 0], ["Cr", "2a", 0.0053, 0.2853, 0.4972], ["Cr", "2a", 0.3202, 0.1008, 0.3206], ["Cr", "2a", 0.3397, 0.36, 0.3004], ["Cr", "2a", 0.3888, 0.1308, 0.8195], ["Cr", "2a", 0.401, 0.3714, 0.8031], ["Cr", "2a", 0.7312, 0.2281, 0.9949], ["Cr", "2a", 0.7379, 0.4572, 0.6036], ["Si", "2a", 0.2405, 0.2584, 0.0662], ["Si", "2a", 0.2481, 0.4959, 0.5455], ["Si", "2a", 0.5098, 0.0052, 0.5597], ["Si", "2a", 0.5094, 0.2439, 0.5538], ["O", "2a", 0.0339, 0.195, 0.0258], ["O", "2a", 0.0393, 0.4307, 0.5662], ["O", "2a", 0.2137, 0.3834, 0.0974], ["O", "2a", 0.3117, 0.0243, 0.9587], ["O", "2a", 0.3121, 0.2777, 0.461], ["O", "2a", 0.3214, 0.4975, 0.3989], ["O", "2a", 0.3371, 0.2205, 0.2029], ["O", "2a", 0.4102, 0.2521, 0.952], ["O", "2a", 0.4319, 0.4529, 0.6413], ["O", "2a", 0.4507, -0.0053, 0.2069], ["O", "2a", 0.4519, 0.2437, 0.7016], ["O", "2a", 0.5534, 0.1234, 0.512], ["O", "2a", 0.6984, 0.0714, 0.0261], ["O", "2a", 0.7079, 0.3143, 0.5257], ["Br", "2a", 0.7498, 0.3641, 0.2106], ["Br", "2a", 0.8296, 0.387, 0.8672], ["Br", "2a", 0.9297, 0.126, 0.3514], ["Br", "2a", 0.9935, 0.1219, 0.6949]], "relaxed_in": "r²SCAN+U (U = 1 eV on Cr)", "before_relaxation": {"source": "a calculated one from the Materials Project", "space_group": "Pc", "cell": {"a": 6.551, "b": 13.071, "c": 10.709, "beta": 91.6}, "sites": [["Cr", "2a", 0, 0.0367, 0], ["Cr", "2a", 0.0047, 0.2772, 0.4921], ["Cr", "2a", 0.3392, 0.1127, 0.3183], ["Cr", "2a", 0.3727, 0.3616, 0.2938], ["Cr", "2a", 0.3747, 0.1285, 0.8112], ["Cr", "2a", 0.3994, 0.3721, 0.7962], ["Cr", "2a", 0.732, 0.2322, 0.9932], ["Cr", "2a", 0.74, 0.4555, 0.5935], ["Si", "2a", 0.2424, 0.261, 0.0575], ["Si", "2a", 0.2491, 0.495, 0.5375], ["Si", "2a", 0.5059, 0.0013, 0.5557], ["Si", "2a", 0.5078, 0.2391, 0.5481], ["O", "2a", 0.0372, 0.1959, 0.0218], ["O", "2a", 0.0431, 0.4269, 0.5543], ["O", "2a", 0.2072, 0.3849, 0.0833], ["O", "2a", 0.3107, 0.0216, 0.9527], ["O", "2a", 0.3146, 0.2634, 0.4464], ["O", "2a", 0.3323, 0.4952, 0.394], ["O", "2a", 0.3505, 0.2266, 0.1908], ["O", "2a", 0.4099, 0.2528, 0.9425], ["O", "2a", 0.4317, 0.4552, 0.6348], ["O", "2a", 0.4364, 0.0001, 0.2004], ["O", "2a", 0.4389, 0.2437, 0.6924], ["O", "2a", 0.5622, 0.1192, 0.5145], ["O", "2a", 0.6946, 0.0747, 0.0216], ["O", "2a", 0.7031, 0.3111, 0.5181], ["Br", "2a", 0.7615, 0.3685, 0.2049], ["Br", "2a", 0.828, 0.387, 0.8574], ["Br", "2a", 0.9274, 0.1216, 0.3419], ["Br", "2a", 0.9857, 0.122, 0.6883]]}}, "values": {"formation_energy_eV_per_atom": -2.181, "energy_above_hull_meV_per_atom": 55, "band_gap_eV": 1.79, "gap_is_direct": false, "least_direct_gap_eV": 1.91, "density_g_per_cm3": 4.07, "volume_Å3_per_atom": 14.57, "magnetic_order": "antiferromagnetic", "kind_of_order_is_decided_in_this_method": true, "net_moment_μB_per_formula_unit": 0.0, "dimensions_of_bonding": 3, "is_polar": true, "nearest_neighbours_Å": {"Si–O": 1.61, "Cr–O": 1.96, "Cr–Br": 2.54}, "neighbours": {"Cr1": "3 O (1 at 2.03, 1 at 2.05 and 1 at 2.08 Å), 3 Br (1 at 2.65, 1 at 2.90 and 1 at 3.38 Å), 3 Cr (1 at 3.00, 1 at 3.36 and 1 at 3.42 Å) and 3 Si (2 at 3.30 and 1 at 3.38 Å) [1 more Br at 3.90 Å]", "Cr2": "3 O (1 at 1.99, 1 at 2.02 and 1 at 2.04 Å) and 2 Br at 2.60 and 2.96 Å [distorted CrO₃Br₂ square pyramid; 1 more Br at 3.54 Å]", "Cr3": "5 O (3 at 1.98 to 2.17 and 2 at 2.49 to 2.71 Å) and 1 Br at 2.58 Å", "Cr4": "4 O at 2.01 to 2.28 Å, 1 Si at 2.84 Å and 1 Br at 2.85 Å", "Cr5 and Cr6": "4 O at 1.96 to 2.19 Å and 1 Br at 2.84 Å [distorted CrO₄Br square pyramid]", "Cr7": "3 O (1 at 2.02, 1 at 2.05 and 1 at 2.13 Å) and 2 Br at 2.54 and 2.86 Å", "Cr8": "3 O (1 at 2.02 and 2 at 2.03 Å), 3 Br (1 at 2.56, 1 at 2.95 and 1 at 3.26 Å), 2 Cr at 3.04 and 3.27 Å and 2 Si at 3.15 and 3.25 Å", "Si1, Si2, Si3 and Si4": "4 O at 1.61 to 1.68 Å [SiO₄ tetrahedron, angles 99 to 117°]", "O1, O2, O6, O7, O9, O10, O11, O13 and O14": "1 Si at 1.61 to 1.63 Å and 2 Cr at 1.96 to 2.07 Å", "O3 and O12": "2 Si at 1.63 to 1.66 Å (140 to 146° apart) and 1 Cr at 2.28 to 2.49 Å", "O4 and O8": "1 Si at 1.66 to 1.68 Å and 3 Cr at 2.08 to 2.19 Å", "O5": "1 Si at 1.64 Å and 3 Cr (1 at 2.01, 1 at 2.04 and 1 at 2.71 Å)", "Br1": "3 Cr (1 at 2.56, 1 at 2.85 and 1 at 2.86 Å)", "Br2": "4 Cr at 2.54 to 3.26 Å", "Br3": "3 Cr (1 at 2.58, 1 at 2.60 and 1 at 2.65 Å)", "Br4": "4 Cr (3 at 2.84 to 2.96 and 1 at 3.38 Å)"}, "shortest_distances_of_other_pairs_Å": {"Si–Si": 3.07}, "lowest_mixture_of_other_formulas": [{"formula": "SiO2", "space_group": "P3_221", "share_of_atoms": 0.4, "formation_energy_eV_per_atom": -3.12, "structure_is_from": "the Materials Project"}, {"formula": "Cr2O3", "space_group": "R-3c", "share_of_atoms": 0.333, "formation_energy_eV_per_atom": -2.375, "structure_is_from": "the Materials Project"}, {"formula": "CrBr2", "space_group": "C2/m", "share_of_atoms": 0.2, "formation_energy_eV_per_atom": -0.978, "structure_is_from": "the Materials Project"}, {"formula": "Cr", "share_of_atoms": 0.067}], "energy_above_that_mixture_meV_per_atom": 55}, "notes_on_the_results": {"notes": ["Through its 3 to 5 O and 1 to 3 Br, each Cr shares edges with 1 to 4 Cr and 0 to 2 Si, and corners with 0 to 5 Cr (Cr–Br/O–Cr 91 to 153°) and 2 to 4 Si. Through their 4 O, Si1, Si3 and Si4 each share an edge with 1 Cr, and corners with 6 Cr and 1 Si (Si–O–Si 140 to 146°). Through its 4 O, Si2 shares corners with 7 Cr and 1 Si (Si–O–Si 146°).", "The formation energy is relative to Cr's fitted energy, diamond Si, O₂'s fitted energy and solid Br₂.", "The relaxed crystal is itself among the listed phases, one from the Materials Project, and the Materials Project or the COD lists a sample in its space group.", "The lowest calculated mixture of competing phases rests on the fitted energy of Cr, with which that metal's compounds are usually off by 0.1 eV for each of its atoms, and seldom by over 0.3. Alloys and other metal-rich compounds of Cr are left out in r²SCAN+U, and one of them might lower the mixture.", "Occupations of the d shells' natural orbitals, out of 1 for each spin, with U = 1 eV on Cr: Cr1, majority 0.99 × 3, 0.97, 0.23 and minority 0.15, 0.07, 0.05, 0.04 × 2; Cr2, majority 0.99 × 3, 0.95, 0.24 and minority 0.17, 0.07, 0.05 × 2, 0.04; Cr3, majority 0.99 × 3, 0.97, 0.22 and minority 0.15, 0.07, 0.05 × 2, 0.04; Cr4, majority 0.99 × 3, 0.95, 0.22 and minority 0.15, 0.07, 0.05, 0.04, 0.03. Other sites are left out.", "The electrons with a U may settle in several states, and this is the lowest that a search found in this cell.", "The band gap is indirect, from the zone-boundary point k = (0.5, 0, 0) to Γ. The least direct gap lies at the zone-boundary point k = (0.5, 0, 0). Here k is in the reciprocal axes of the conventional cell."]}, "run_times": {"relaxation_and_ground_state": ["The learned potential PET-OMat, first guess at the structure, which DFT may not use (60 atoms): 27 s on 4 vCPUs (AMD EPYC).", "r²SCAN+U single point, 83 runs (spin-polarised): from 20 s (60 atoms, 12 k-points, light settings) to 5.0 min (60 atoms, 54 k-points) on 16 vCPUs, summing to 1.7 h.", "r²SCAN+U search for the lowest filling of the orbitals, 2 runs (60 atoms, 4 k-points, spin-polarised, light settings): 40 s to 3.5 min each on 16 vCPUs (Intel Xeon).", "r²SCAN+U relaxation, 4 runs (spin-polarised): from 50 s (60 atoms, 12 k-points, 6 steps) to 6.0 min (120 atoms, 8 k-points, 10 steps) on 16 vCPUs, summing to 13 min.", "r²SCAN+U single point with band energies, 2 runs (60 atoms, 54 k-points, spin-polarised): 4.2 min (bands at 44 k-points) and 5.3 min (bands at 63 k-points) on 16 vCPUs (Intel Xeon).", "Together these used 34 vCPU-hours."]}}